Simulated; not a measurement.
{"material": "amorphous B₄₈Al₂₉P₁₄Si₉ oxide", "family": "silicate glasses and oxynitrides", "design": {"base": "B", "second": "Si", "second_percent": 9, "third": "Al", "third_percent": 29, "fourth": "P", "fourth_percent": 14, "nitrogen": 0}, "nominal_atomic_percent": {"Al": 10.8, "B": 17.88, "O": 62.76, "P": 5.21, "Si": 3.35}, "method": "One cell of this glass, which learned potentials quenched from the melt and DFT then relaxed. One cell's values scatter about the glass's. Springs kept the hot anions from pairing. So fast a quench leaves more disorder than a real glass has, and the composition may really crystallise or unmix. VASP then calculated the cells in r²SCAN+rVV10 at one k-point, without spin. A learned potential proposes how the ions follow a strain or a field, and directions in which it slides are pinned. That can leave one cell's modulus a fifth too high. The moduli are Voigt's averages, an upper bound. Neighbours are counted within 1.32 times the cation's usual distance to its three nearest anions, and their means are over the cations. The mean bond length averages each kind of bond's median. The formation energy is from the elements' crystals and molecules, with no correction. The electrons' responses are plain r²SCAN's. The spectrum is of independent electrons on a finer mesh, with the empty bands raised by HSE06's shift. Tauc's line is fitted where α is 30,000 to 200,000 per cm, and no gap is given where it ends well below the cells' lowest transitions. The index is at 633 nm, from ε∞ in a finite field, with that spectrum's dispersion.", "check_against_measurements": {"summary": "Against measurements on dense films and bulk glasses of oxides and oxynitrides, this method's mean error, and its root-mean-square error in a change, were: density 1% low and 5% (45 cases); Young's modulus 18% low and 21% (29 cases); index 1% high and 3% (34 cases); dielectric constant κ 3% low and 37% (76 cases); Tauc gap 13% low and 23% (31 cases, and 1 with no value). Over amorphous materials of all sorts, they were 1% high and 2% for 50 bond lengths, and 1% high and 13% for 53 coordination numbers. No formation energy or thermal conductivity was compared.", "properties": {"density": {"bar": "met", "least_change_taken_as_resolved": "12%"}, "Young's modulus": {"bar": "missed, with an error in a change of 21% (23% among films), against a bar of 11% and 64% for predicting no change", "least_change_taken_as_resolved": "26%"}, "refractive index": {"bar": "missed, with an error in a change of 4.1% among films, against a bar of 3.5% and 19% for predicting no change", "least_change_taken_as_resolved": "7%"}, "dielectric constant κ": {"bar": "missed, with an error in a change of 37% (45% among films), against a bar of 15% and 90% for predicting no change", "least_change_taken_as_resolved": "57%"}, "Tauc gap": {"bar": "missed, with an error in a change of 23%, against a bar of 9% and 39% for predicting no change", "least_change_taken_as_resolved": "26%"}, "mean bond length": {"bar": "missed, with an error in a change of 2.7% among films, against a bar of 2% and 22% for predicting no change", "least_change_taken_as_resolved": "4%"}, "mean coordination number": {"bar": "missed, with an error in a change of 13% (15% among films), against a bar of 10% and 69% for predicting no change", "least_change_taken_as_resolved": "17%"}}}, "atoms_in_the_cell": {"Al": 11, "B": 18, "O": 62, "P": 5, "Si": 3}, "density_g_per_cm3": 2.094, "youngs_modulus_gpa": 42.497, "mean_coordination": 3.541, "mean_bond_length_angstrom": 1.548, "formation_energy_ev_per_atom": -2.723, "static_dielectric_constant": 3.99, "refractive_index": 1.473, "tauc_gap_ev": 7.544, "bulk_modulus_gpa": 29.444, "shear_modulus_gpa": 16.872, "electronic_dielectric_constant": 2.144, "hse06_gap_between_levels_at_gamma_ev": 6.328, "failures": [], "structure_from_the_learned_potential": {"cubic_cell_side_angstrom": 11.084, "positions_angstrom": {"Al": [[9.67, 10.577, 2.293], [9.555, 8.665, 0.318], [0.519, 1.782, 1.062], [2.703, 3.248, 6.532], [8.329, 5.447, 1.364], [0.428, 0.765, 3.941], [8.206, 3.905, 6.724], [0.972, 7.895, 8.42], [2.329, 6.031, 3.489], [0.715, 10.438, 7.288], [4.843, 9.59, 0.939]], "B": [[1.187, 6.245, 6.195], [4.458, 5.454, 7.034], [0.672, 6.767, 10.673], [2.626, 10.344, 5.327], [7.061, 0.025, 1.476], [0.778, 4.755, 1.279], [9.686, 7.6, 2.878], [2.657, 1.89, 2.491], [6.606, 0.369, 7.023], [4.432, 1.285, 9.279], [10.242, 4.925, 10.378], [8.45, 10.767, 8.494], [3.272, 0.497, 7.526], [5.57, 6.365, 4.877], [6.016, 2.424, 7.745], [6.088, 6.964, 8.137], [3.222, 0.669, 0.279], [10.145, 0.24, 10.443]], "O": [[10.59, 1.826, 4.983], [1.756, 1.921, 3.422], [7.669, 4.231, 2.466], [3.644, 3.011, 5.039], [5.186, 7.621, 4.688], [5.137, 5.484, 5.803], [1.687, 5.742, 5.056], [2.323, 1.359, 1.206], [11.003, 1.244, 10.628], [9.603, 2.898, 6.976], [3.773, 1.505, 10.463], [1.67, 7.24, 6.945], [8.039, 0.24, 2.227], [6.966, 6.368, 0.702], [10.057, 10.423, 4.033], [11.065, 5.565, 6.649], [6.105, 10.88, 0.701], [9.344, 6.422, 2.355], [8.438, 8.803, 5.508], [3.925, 2.464, 2.594], [4.121, 0.132, 8.539], [0.481, 3.465, 1.348], [9.421, 8.758, 2.103], [3.456, 4.618, 7.262], [8.698, 5.508, 7.327], [4.959, 6.247, 8.04], [6.635, 7.682, 7.123], [5.352, 2.218, 8.934], [5.772, 3.42, 3.806], [7.567, 0.602, 7.997], [3.013, 1.781, 7.366], [7.933, 8.468, 10.842], [6.743, 6.916, 9.367], [10.824, 7.604, 0.045], [4.931, 9.232, 2.6], [1.604, 6.956, 9.782], [2.544, 10.608, 6.76], [10.922, 9.357, 6.25], [6.768, 3.51, 7.567], [1.586, 10.725, 4.612], [9.131, 4.757, 11.059], [1.372, 5.585, 2.108], [0.086, 0.981, 7.267], [0.375, 5.339, 11.066], [3.755, 4.878, 3.318], [3.711, 9.688, 4.897], [0.902, 9.573, 8.736], [6.529, 5.849, 3.955], [8.376, 9.466, 8.081], [5.865, 1.462, 6.719], [0.967, 3.191, 6.469], [6.462, 10.237, 6.437], [10.416, 4.847, 9.012], [10.303, 7.244, 8.335], [2.952, 7.624, 3.303], [7.904, 3.978, 4.967], [9.387, 0.136, 9.334], [9.884, 10.386, 0.381], [5.448, 8.25, 11.042], [10.851, 0.796, 2.276], [3.434, 10.465, 0.474], [10.273, 7.782, 4.095]], "P": [[7.024, 4.386, 3.824], [4.193, 3.504, 3.745], [10.866, 2.229, 6.428], [6.746, 7.5, 10.791], [10.103, 5.842, 7.812]], "Si": [[9.972, 9.118, 5.015], [7.489, 9.014, 6.781], [4.148, 8.546, 3.817]]}}, "structure_relaxed_by_dft": {"cubic_cell_side_angstrom": 11.096, "positions_angstrom": {"Al": [[9.682, 10.586, 2.29], [9.557, 8.677, 0.322], [0.527, 1.782, 1.061], [2.701, 3.256, 6.526], [8.332, 5.448, 1.361], [0.422, 0.763, 3.939], [8.224, 3.914, 6.726], [0.98, 7.909, 8.437], [2.337, 6.037, 3.494], [0.706, 10.446, 7.294], [4.845, 9.586, 0.947]], "B": [[1.215, 6.245, 6.214], [4.446, 5.464, 7.045], [0.666, 6.781, 10.692], [2.618, 10.355, 5.328], [7.062, 0.014, 1.495], [0.783, 4.758, 1.288], [9.701, 7.602, 2.878], [2.649, 1.903, 2.5], [6.616, 0.37, 7.022], [4.437, 1.291, 9.289], [10.255, 4.927, 10.397], [8.462, 10.774, 8.497], [3.274, 0.496, 7.519], [5.571, 6.377, 4.893], [6.02, 2.437, 7.742], [6.09, 6.976, 8.145], [3.23, 0.665, 0.288], [10.158, 0.237, 10.45]], "O": [[10.597, 1.818, 4.99], [1.745, 1.929, 3.43], [7.671, 4.247, 2.48], [3.637, 3.042, 5.031], [5.19, 7.634, 4.698], [5.122, 5.497, 5.812], [1.713, 5.743, 5.072], [2.327, 1.352, 1.217], [11.032, 1.231, 10.64], [9.616, 2.901, 6.975], [3.78, 1.5, 10.479], [1.684, 7.247, 6.97], [8.044, 0.226, 2.242], [6.974, 6.364, 0.691], [10.078, 10.429, 4.032], [0.009, 5.556, 6.672], [6.106, 10.875, 0.718], [9.346, 6.426, 2.35], [8.457, 8.806, 5.505], [3.918, 2.494, 2.599], [4.114, 0.14, 8.546], [0.494, 3.463, 1.34], [9.444, 8.768, 2.106], [3.436, 4.629, 7.266], [8.733, 5.515, 7.316], [4.962, 6.252, 8.053], [6.646, 7.687, 7.127], [5.347, 2.231, 8.932], [5.769, 3.449, 3.817], [7.567, 0.597, 8.012], [3.036, 1.776, 7.319], [7.936, 8.469, 10.867], [6.741, 6.948, 9.378], [10.815, 7.607, 0.035], [4.94, 9.237, 2.61], [1.606, 6.976, 9.803], [2.531, 10.613, 6.767], [10.943, 9.361, 6.25], [6.782, 3.518, 7.562], [1.582, 10.746, 4.611], [9.148, 4.745, 11.081], [1.369, 5.59, 2.123], [0.07, 0.973, 7.265], [0.371, 5.352, 11.087], [3.767, 4.904, 3.317], [3.71, 9.701, 4.905], [0.893, 9.589, 8.748], [6.539, 5.858, 3.979], [8.388, 9.474, 8.074], [5.877, 1.465, 6.719], [0.964, 3.173, 6.48], [6.478, 10.247, 6.433], [10.425, 4.862, 9.026], [10.329, 7.246, 8.334], [2.945, 7.638, 3.323], [7.903, 3.983, 4.976], [9.402, 0.126, 9.338], [9.878, 10.4, 0.382], [5.458, 8.253, 11.066], [10.858, 0.799, 2.273], [3.443, 10.47, 0.48], [10.301, 7.787, 4.094]], "P": [[7.031, 4.4, 3.835], [4.194, 3.53, 3.745], [10.872, 2.224, 6.431], [6.752, 7.504, 10.806], [10.131, 5.843, 7.818]], "Si": [[9.992, 9.12, 5.015], [7.5, 9.016, 6.774], [4.151, 8.556, 3.83]]}}, "run_times": ["melt and quench on the learned potential PET-MAD-S 1.6 (with VASP's single points, to correct its pressure), 6 runs (99 to 102 atoms): 4,581 to 6,626 s each on 4 vCPUs (AMD EPYC).", "r²SCAN+rVV10 relaxation in VASP, 6 runs (99 to 102 atoms): 341 to 1,201 s each on 16 vCPUs (AMD EPYC).", "r²SCAN response to a field in VASP, 4 runs (99 to 102 atoms): 1,216 to 1,888 s each on 16 vCPUs (AMD EPYC).", "r²SCAN+rVV10 force constants in VASP, 4 runs (99 to 102 atoms): 540 to 930 s each on 16 vCPUs (AMD EPYC).", "r²SCAN+rVV10 elastic constants in VASP, 6 runs (99 to 102 atoms): 780 to 1,186 s each on 16 vCPUs (AMD EPYC).", "HSE06 levels in VASP, 4 runs (99 to 102 atoms): 108 to 184 s each on 16 vCPUs (AMD EPYC).", "r²SCAN optical spectrum in VASP, 4 runs (99 to 102 atoms): 421 to 562 s each on 16 vCPUs (AMD EPYC, Intel Xeon).", "r²SCAN response to a field in VASP (again, by damped steps, as the Born charges had missed their sum rule) (99 atoms): 1,932 s on 16 vCPUs (AMD EPYC)."]}